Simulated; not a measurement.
{"formula": "CaLu2S4", "space_group": "Pnma", "property": "electronic permittivity and Born charges", "method": {"name": "HSE06 perturbation theory, with the ions held, on the structure from r²SCAN", "program": "dft", "known_error": "In our tests of HSE06 on 19 crystals without moments, the electronic permittivity was typically 2% from the measured one, and at worst 35% too low."}, "notes": ["The indices and the reflectance, at normal incidence, hold well below the gap and above the vibrations, and the polarisability is by Clausius and Mossotti's relation. A single permittivity is a mean over directions, and the single index and the reflectance follow from the mean electronic permittivity. The principal indices are listed lowest first, and the birefringence is their spread.", "Tensors have x along a and y in the plane of a and b, and a Born tensor is that of the atom at its site's listed position, with a row for each direction of the field. An element's sites are numbered in the structure's order.", "The structure's stability wasn't tested in HSE06.", "The remaining notes are on the crystal's structure and ground state.", "The gap in r²SCAN is typically 20 to 30% too narrow, by our tests."], "caution": "Some of these results are doubtful; see the notes after them.", "structure": {"cell": {"a": 12.756, "b": 3.824, "c": 12.949}, "sites": [["Ca", "4c", 0.1309, 0.25, 0.0841], ["Lu", "4c", 0.3522, 0.25, 0.2983], ["Lu", "4c", 0.3934, 0.25, 0.9179], ["S", "4c", 0.0317, 0.25, 0.8815], ["S", "4c", 0.2414, 0.25, 0.4739], ["S", "4c", 0.2833, 0.25, 0.7393], ["S", "4c", 0.4661, 0.25, 0.1186]], "relaxed_in": "r²SCAN", "starting_structure": "a measured one from the Crystallography Open Database"}, "values": {"electronic_permittivity": 5.39, "refractive_index": 2.32, "principal_refractive_indices": [2.266, 2.329, 2.369], "birefringence": 0.103, "reflectance_below_the_gap": 0.158, "electronic_polarisability_Å3_per_formula_unit": 22.4, "electronic_permittivity_tensor": [[5.43, 0, 0], [0, 5.61, 0], [0, 0, 5.14]], "born_charges_e": [{"site": "Ca", "mean": 2.67, "tensor": [[2.69, 0, -0.12], [0, 2.53, 0], [-0.11, 0, 2.79]]}, {"site": "Lu1", "mean": 3.62, "tensor": [[3.5, 0, -0.49], [0, 4.13, 0], [-0.47, 0, 3.24]]}, {"site": "Lu2", "mean": 3.57, "tensor": [[3.78, 0, 0.54], [0, 4.01, 0], [0.53, 0, 2.91]]}, {"site": "S1", "mean": -2.5, "tensor": [[-2.57, 0, 0.47], [0, -2.97, 0], [0.3, 0, -1.96]]}, {"site": "S2", "mean": -2.43, "tensor": [[-2.56, 0, -0.03], [0, -2.75, 0], [-0.1, 0, -1.97]]}, {"site": "S3", "mean": -2.44, "tensor": [[-2.34, 0, 0.03], [0, -2.69, 0], [0.05, 0, -2.28]]}, {"site": "S4", "mean": -2.5, "tensor": [[-2.5, 0, 0.3], [0, -2.27, 0], [0.35, 0, -2.73]]}]}, "ground_state": {"method": "r²SCAN", "program": "dft", "energy_above_hull_meV_per_atom": 0, "magnetic_order": "none"}, "notes_on_the_results": {"notes": ["Those differ slightly, which adds to the error of any difference between the runs, and can by itself fail a check.", "The field's k-mesh was a little too coarse. So HSE06's response is corrected by two thirds of the change that r²SCAN shows from that mesh to a converged one, since HSE06's electronic permittivity changed by about that share in our tests. Uncorrected, the mean electronic permittivity is 5.25.", "The remaining notes are on the crystal's structure and ground state.", "Learned potentials relaxed some other structures of this formula and put them higher, and DFT didn't calculate them, so one may still be lower."]}, "run_times": {"this_property": ["HSE06 single point (28 atoms, 6 k-points): 44 s on 16 vCPUs (Intel Xeon).", "HSE06 DFPT permittivity and Born charges with their ground state (28 atoms, 6 k-points): 16 min on 32 vCPUs (Intel Xeon).", "r²SCAN DFPT permittivity and Born charges with their ground state (28 atoms, 6 k-points): 2.3 min on 16 vCPUs (Intel Xeon).", "r²SCAN DFPT permittivity and Born charges with their ground state (28 atoms, 32 k-points, further k-points of its own for the field's response): 4.5 min on 16 vCPUs (Intel Xeon).", "Together these used 11 vCPU-hours."]}}